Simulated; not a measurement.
{"formula": "Cr2AlSi3", "space_group": "P4mm", "property": "Bader charges", "method": {"name": "r²SCAN, with Bader's analysis of the density", "program": "our DFT code", "known_error": "In our tests on over 100 crystals, our DFT code's and VASP's mean charges of an element differed by 0.01 e in the median, and by about 0.3 e at most, in perchlorates, where our DFT code's match a calculation with all the electrons."}, "notes": ["Sites are numbered by element in the order of the structure's list, and are given only where an element's atoms differ by 0.05 e or more.", "A Bader charge is not an oxidation state: in a salt it's usually smaller, and in an alloy it also counts how the atoms share the space.", "Our own script averages the atoms' charges, and gives any maximum of the density on a bond between two like atoms of a non-metal or metalloid to those atoms.", "Electrons between the atoms, as in an electride, count as an atom's unless the density has a maximum there.", "The remaining notes are on the crystal's structure and ground state.", "r²SCAN puts the magnetic metals Cr, Fe and Co too low in energy beside many of their compounds, so one that has been made can seem unstable, most of all where that element is among its competing phases.", "r²SCAN can give a metal moments that are too large, or that the real one lacks, and can choose the wrong order."], "caution": "The crystal's structure or ground state is in some doubt; see the notes after the results.", "structure": {"cell": {"a": 3.059, "c": 7.769}, "sites": [["Cr", "1a", 0, 0, 0], ["Cr", "1b", 0.5, 0.5, 0.4775], ["Al", "1a", 0, 0, 0.6554], ["Si", "1a", 0, 0, 0.3295], ["Si", "1b", 0.5, 0.5, 0.1573], ["Si", "1b", 0.5, 0.5, 0.8388]], "relaxed_in": "r²SCAN", "starting_structure": "a guess, made by putting other elements into another crystal's structure, and relaxing or resizing it with learned potentials"}, "values": {"mean_charges_e": {"Cr": -0.01, "Al": 1.68, "Si": -0.56}, "charges_of_unlike_sites_e": {"Cr1": 0.23, "Cr2": -0.25, "Si1": -0.51, "Si2": -0.23, "Si3": -0.93}, "mean_basin_volumes_Å3": {"Cr": 11.9, "Al": 6.4, "Si": 14.2}}, "ground_state": {"method": "r²SCAN", "program": "our DFT code", "energy_above_hull_meV_per_atom": 43, "magnetic_order": "ferromagnetic", "kind_of_order_is_decided_in_this_method": false}, "notes_on_the_results": {"notes": ["The remaining notes are on the crystal's structure and ground state.", "The magnetic order is undecided, since the lowest states are too close to rank with confidence."]}, "run_times": {"this_property": ["Our DFT code, r²SCAN single point with Bader charges (6 atoms, 1,152 k-points, spin-polarised): 69 s on 4 vCPUs (AMD EPYC)."]}}